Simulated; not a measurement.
{"formula": "Ca2RhNbO6", "space_group": "P2_1/c", "property": "infrared spectrum", "method": {"name": "r²SCAN, from the harmonic vibrations at Γ and the Born charges", "program": "dft", "known_error": "In our tests of r²SCAN on 200 measured infrared and Raman lines of 41 crystals, half of the frequencies were within 1.6% and nine in ten within 7%, soft ones worst, but no intensity was compared with a measurement."}, "notes": ["By symmetry, the optical modes are 12Ag + 12Bg, seen in Raman spectra alone; and 17Au + 16Bu, seen in infrared spectra alone.", "Only a few kinds of bond are examined in naming a mode's motion, so it may also stretch others.", "The lines are at their harmonic, transverse frequencies. Stability away from Γ wasn't calculated. Intensities are areas, averaged over directions and for a mole of the formula as it's written. A relative one has the largest as 100, and is null where symmetry forbids the line. Brackets give the direction of the field that is absorbed. Only the main shares of the kinetic energy are given.", "The remaining notes are on the crystal's structure and ground state.", "In our tests on compounds of Rh, Ir, Pd, Pt or Au with oxygen or a halogen, the gap in r²SCAN was typically 30 to 50% narrower than HSE06's, which may itself be too wide."], "caution": "Some of these results are doubtful; see the notes after them.", "structure": {"cell": {"a": 5.419, "b": 5.578, "c": 9.404, "beta": 124.6}, "sites": [["Ca", "4e", 0.2341, 0.0534, 0.7476], ["Rh", "2a", 0, 0, 0], ["Nb", "2d", 0.5, 0, 0.5], ["O", "4e", 0.1598, 0.2, 0.455], ["O", "4e", 0.2523, 0.7093, 0.4504], ["O", "4e", 0.3456, 0.0276, 0.253]], "relaxed_in": "r²SCAN", "starting_structure": "a calculated one from the Alexandria database"}, "values": {"infrared_active_lines": 33, "strongest_line_cm-1": 553, "its_intensity_km_per_mol": 2346, "total_intensity_km_per_mol": 14061, "highest_polar_longitudinal_frequency_cm-1": 742, "lines": [{"frequency_cm-1": 108, "symmetry": "Au (∥ b)", "relative_intensity": 0, "raman_active": false, "kinetic_energy": "Nb 34%, Ca 27%, O 22%"}, {"frequency_cm-1": 129, "symmetry": "Bu (⊥ b)", "relative_intensity": 0, "raman_active": false, "kinetic_energy": "Nb 46%, Rh 22%, O 18%"}, {"frequency_cm-1": 144, "symmetry": "Au (∥ b)", "relative_intensity": 1, "raman_active": false, "kinetic_energy": "Ca 71%, Nb 18%"}, {"frequency_cm-1": 155, "symmetry": "Bu (⊥ b)", "relative_intensity": 6, "raman_active": false, "kinetic_energy": "Ca 52%, Rh 23%, O 19%"}, {"frequency_cm-1": 163, "symmetry": "Ag", "relative_intensity": null, "raman_active": true, "kinetic_energy": "O 72%, Ca 28%"}, {"frequency_cm-1": 167, "symmetry": "Bg", "relative_intensity": null, "raman_active": true, "kinetic_energy": "Ca 68%, O 32%"}, {"frequency_cm-1": 170, "symmetry": "Ag", "relative_intensity": null, "raman_active": true, "kinetic_energy": "Ca 87%"}, {"frequency_cm-1": 174, "symmetry": "Au (∥ b)", "relative_intensity": 0, "raman_active": false, "kinetic_energy": "Ca 45%, Rh 32%"}, {"frequency_cm-1": 186, "symmetry": "Au (∥ b)", "relative_intensity": 0, "raman_active": false, "kinetic_energy": "Rh 51%, Nb 27%"}, {"frequency_cm-1": 186, "symmetry": "Ag", "relative_intensity": null, "raman_active": true, "kinetic_energy": "Ca 84%, O 16%"}, {"frequency_cm-1": 187, "symmetry": "Bu (⊥ b)", "relative_intensity": 11, "raman_active": false, "kinetic_energy": "Ca 67%, Rh 19%"}, {"frequency_cm-1": 199, "symmetry": "Bg", "relative_intensity": null, "raman_active": true, "kinetic_energy": "O 65%, Ca 35%"}, {"frequency_cm-1": 203, "symmetry": "Bu (⊥ b)", "relative_intensity": 13, "raman_active": false, "kinetic_energy": "Ca 64%, O 17%"}, {"frequency_cm-1": 214, "symmetry": "Au (∥ b)", "relative_intensity": 15, "raman_active": false, "kinetic_energy": "Ca 48%, O 22%, Nb 17%"}, {"frequency_cm-1": 217, "symmetry": "Bg", "relative_intensity": null, "raman_active": true, "kinetic_energy": "O 76%, Ca 24%"}, {"frequency_cm-1": 222, "symmetry": "Bg", "relative_intensity": null, "raman_active": true, "kinetic_energy": "Ca 70%, O 30%"}, {"frequency_cm-1": 234, "symmetry": "Au (∥ b)", "relative_intensity": 0, "raman_active": false, "kinetic_energy": "Rh 33%, Nb 28%, Ca 22%"}, {"frequency_cm-1": 246, "symmetry": "Bg", "relative_intensity": null, "raman_active": true, "kinetic_energy": "Ca 70%, O 30%"}, {"frequency_cm-1": 256, "symmetry": "Ag", "relative_intensity": null, "raman_active": true, "kinetic_energy": "Ca 72%, O 28%"}, {"frequency_cm-1": 266, "symmetry": "Ag", "relative_intensity": null, "raman_active": true, "kinetic_energy": "O 89%"}, {"frequency_cm-1": 270, "symmetry": "Au (∥ b)", "relative_intensity": 6, "raman_active": false, "kinetic_energy": "O 78%"}, {"frequency_cm-1": 275, "symmetry": "Bu (⊥ b)", "relative_intensity": 23, "raman_active": false, "kinetic_energy": "O 43%, Nb 34%"}, {"frequency_cm-1": 285, "symmetry": "Au (∥ b)", "relative_intensity": 8, "raman_active": false, "kinetic_energy": "O 77%, Nb 16%"}, {"frequency_cm-1": 287, "symmetry": "Bu (⊥ b)", "relative_intensity": 43, "raman_active": false, "kinetic_energy": "Nb 68%, O 16%"}, {"frequency_cm-1": 300, "symmetry": "Bu (⊥ b)", "relative_intensity": 4, "raman_active": false, "kinetic_energy": "O 55%, Rh 32%"}, {"frequency_cm-1": 303, "symmetry": "Bu (⊥ b)", "relative_intensity": 3, "raman_active": false, "kinetic_energy": "O 49%, Nb 25%, Rh 23%"}, {"frequency_cm-1": 303, "symmetry": "Au (∥ b)", "relative_intensity": 9, "raman_active": false, "kinetic_energy": "Nb 49%, Rh 23%, O 23%"}, {"frequency_cm-1": 311, "symmetry": "Ag", "relative_intensity": null, "raman_active": true, "kinetic_energy": "O 89%"}, {"frequency_cm-1": 335, "symmetry": "Bu (⊥ b)", "relative_intensity": 25, "raman_active": false, "kinetic_energy": "O 61%, Nb 19%"}, {"frequency_cm-1": 336, "symmetry": "Au (∥ b)", "relative_intensity": 0, "raman_active": false, "kinetic_energy": "O 33%, Ca 33%, Nb 24%"}, {"frequency_cm-1": 346, "symmetry": "Ag", "relative_intensity": null, "raman_active": true, "kinetic_energy": "O 93%"}, {"frequency_cm-1": 349, "symmetry": "Au (∥ b)", "relative_intensity": 43, "raman_active": false, "kinetic_energy": "O 73%, Rh 17%"}, {"frequency_cm-1": 355, "symmetry": "Bg", "relative_intensity": null, "raman_active": true, "kinetic_energy": "O 96%"}, {"frequency_cm-1": 357, "symmetry": "Au (∥ b)", "relative_intensity": 7, "raman_active": false, "kinetic_energy": "O 67%, Rh 18%"}, {"frequency_cm-1": 359, "symmetry": "Bg", "relative_intensity": null, "raman_active": true, "kinetic_energy": "O 75%, Ca 25%"}, {"frequency_cm-1": 364, "symmetry": "Bu (⊥ b)", "relative_intensity": 14, "raman_active": false, "kinetic_energy": "O 41%, Rh 28%, Nb 20%"}, {"frequency_cm-1": 367, "symmetry": "Bu (⊥ b)", "relative_intensity": 31, "raman_active": false, "kinetic_energy": "O 78%, Rh 18%"}, {"frequency_cm-1": 389, "symmetry": "Bu (⊥ b)", "relative_intensity": 35, "raman_active": false, "kinetic_energy": "O 81%"}, {"frequency_cm-1": 411, "symmetry": "Au (∥ b)", "relative_intensity": 12, "raman_active": false, "kinetic_energy": "O 77%"}, {"frequency_cm-1": 416, "symmetry": "Ag", "relative_intensity": null, "raman_active": true, "kinetic_energy": "O 100%"}, {"frequency_cm-1": 418, "symmetry": "Bu (⊥ b)", "relative_intensity": 4, "raman_active": false, "kinetic_energy": "O 81%"}, {"frequency_cm-1": 425, "symmetry": "Bg", "relative_intensity": null, "raman_active": true, "kinetic_energy": "O 97%"}, {"frequency_cm-1": 425, "symmetry": "Ag", "relative_intensity": null, "raman_active": true, "kinetic_energy": "O 100%"}, {"frequency_cm-1": 452, "symmetry": "Bg", "relative_intensity": null, "raman_active": true, "kinetic_energy": "O 100%"}, {"frequency_cm-1": 468, "symmetry": "Au (∥ b)", "relative_intensity": 4, "raman_active": false, "kinetic_energy": "O 72%, Nb 18%"}, {"frequency_cm-1": 532, "symmetry": "Au (∥ b)", "relative_intensity": 89, "raman_active": false, "kinetic_energy": "O 95%", "motion": "stretches Rh–O and Nb–O"}, {"frequency_cm-1": 533, "symmetry": "Bu (⊥ b)", "relative_intensity": 8, "raman_active": false, "kinetic_energy": "O 93%", "motion": "stretches Rh–O and Nb–O"}, {"frequency_cm-1": 553, "symmetry": "Bu (⊥ b)", "relative_intensity": 100, "raman_active": false, "kinetic_energy": "O 95%", "motion": "stretches Rh–O and Nb–O"}, {"frequency_cm-1": 553, "symmetry": "Au (∥ b)", "relative_intensity": 9, "raman_active": false, "kinetic_energy": "O 92%", "motion": "stretches Rh–O and Nb–O"}, {"frequency_cm-1": 558, "symmetry": "Au (∥ b)", "relative_intensity": 3, "raman_active": false, "kinetic_energy": "O 93%", "motion": "stretches Rh–O and Nb–O"}, {"frequency_cm-1": 559, "symmetry": "Bu (⊥ b)", "relative_intensity": 72, "raman_active": false, "kinetic_energy": "O 95%", "motion": "stretches Rh–O and Nb–O"}, {"frequency_cm-1": 669, "symmetry": "Ag", "relative_intensity": null, "raman_active": true, "kinetic_energy": "O 100%", "motion": "stretches Rh–O and Nb–O"}, {"frequency_cm-1": 672, "symmetry": "Bg", "relative_intensity": null, "raman_active": true, "kinetic_energy": "O 100%", "motion": "stretches Rh–O and Nb–O"}, {"frequency_cm-1": 681, "symmetry": "Ag", "relative_intensity": null, "raman_active": true, "kinetic_energy": "O 100%", "motion": "stretches Rh–O and Nb–O"}, {"frequency_cm-1": 731, "symmetry": "Bg", "relative_intensity": null, "raman_active": true, "kinetic_energy": "O 99%", "motion": "stretches Rh–O and Nb–O"}, {"frequency_cm-1": 782, "symmetry": "Bg", "relative_intensity": null, "raman_active": true, "kinetic_energy": "O 100%", "motion": "stretches Nb–O and Rh–O"}, {"frequency_cm-1": 785, "symmetry": "Ag", "relative_intensity": null, "raman_active": true, "kinetic_energy": "O 100%", "motion": "stretches Nb–O and Rh–O"}]}, "ground_state": {"method": "r²SCAN", "program": "dft", "energy_above_hull_meV_per_atom": 0, "magnetic_order": "none"}, "notes_on_the_results": {"notes": ["The second strongest line, at 532 cm⁻¹, is 89% as strong as the strongest, so a small error could make them change places.", "The Born charges, as means over directions and each element's atoms, are 2.50 for Ca, 2.76 for Rh, 8.29 for Nb and −2.67 for O. A line's dipole needn't follow from the mean Born charges, since their principal values run from −5.00 to −1.42 for O."]}, "run_times": {"this_property": ["r²SCAN DFPT Γ-point phonons, permittivity and Born charges with their ground state (20 atoms, 96 k-points, further k-points of its own for the field's response): 2.1 min on 16 vCPUs (Intel Xeon)."]}}